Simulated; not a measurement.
{"formula": "MnAl2Te4", "space_group": "I-42m", "property": "magnetic ground state among collinear orders", "method": {"name": "r²SCAN+rVV10", "program": "dft", "known_error": "On insulators without a U in our tests, it told rightly whether a magnet has a net moment or is an antiferromagnet in 124 of 135, missed measured ordered moments by 0.4 μB on average, and gave an order to 9 of 22 that really have none."}, "notes": ["The moments are spins alone, and a site's is that within a sphere whose radius is about 0.4 of its atom's shortest bond.", "The values with spin–orbit coupling rest on a further run, with no atom moved and the spins started along c. All the others leave it out.", "A real form can lie above another if it is made at high pressure or temperature. DFT can also misrank two forms, as r²SCAN puts rutile above anatase, and hcp Co above bcc.", "Without a U, the gap in r²SCAN+rVV10 of a compound with moments on an open d shell can be several times too narrow.", "With spin–orbit coupling a gap in r²SCAN+rVV10 is usually too narrow, so it needn't be nearer the real one than the gap without."], "caution": "Some of these results are doubtful; see the notes after them.", "structure": {"cell": {"a": 5.929, "c": 12.43}, "sites": [["Mn", "2a", 0, 0, 0], ["Al", "4d", 0, 0.5, 0.25], ["Te", "8i", 0.2305, 0.2305, 0.3784]], "relaxed_in": "r²SCAN+rVV10", "starting_structure": "a calculated one from the Materials Project"}, "values": {"magnetic_order": "antiferromagnetic", "kind_of_order_is_decided_in_this_method": true, "net_moment_μB_per_formula_unit": 0.0, "site_moments_μB": {"Mn": [4.35, -4.35]}, "with_spin_orbit": {"sizes_of_spin_moments_μB": {"Mn": 4.35}}, "without_it_on_the_same_k_points": {"sizes_of_spin_moments_μB": {"Mn": 4.35}}, "list_of_orders": [{"order": "the ground state's order (spins opposed in half of the Mn–Mn pairs at 5.93 Å and half at 7.50 Å)", "energy_meV_per_magnetic_atom": -8.3}, {"order": "spins opposed in all of the Mn–Mn pairs at 5.93 Å and half at 7.50 Å", "energy_meV_per_magnetic_atom": -7.6}, {"order": "spins opposed in none of the Mn–Mn pairs at 5.93 Å and all at 7.50 Å", "energy_meV_per_magnetic_atom": -7.6}, {"order": "parallel spins", "energy_meV_per_magnetic_atom": 0}]}, "ground_state": {"method": "r²SCAN+rVV10", "program": "dft", "energy_above_hull_meV_per_atom": 10}, "notes_on_the_results": {"notes": ["By their coarse meshes of k-points, the list's energies can be several meV off.", "The crystal lies 10 meV per atom above another structure of this formula, one built by analogy with a form of MnIn₂Te₄, in space group I-4.", "Spins are opposed in half of the Mn–Mn pairs at 5.93 Å and in half at 7.50 Å. The spins form alternating (101) layers, 5.4 Å apart.", "This is the lowest state found from four collinear starts. The list's distances and energies, per Mn, are from rougher runs with fewer k-points, on the structure relaxed from parallel spins. With the full k-points, and relaxed only where that promised a gain, this state lies 8.1 meV per Mn below parallel spins."]}}